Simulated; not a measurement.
{"formula": "MnFeRhSi", "space_group": "F-43m", "property": "plasma frequency and Fermi velocity", "method": {"name": "r²SCAN", "program": "The DFT code and BoltzTraP2 26.3.1", "known_error": "In our tests on 28 metals, its plasma frequencies missed the measured ones by 13% in the median and were mostly too high, most of all in the magnets Fe and FeSn, at 1.7 and 2.6 times the measured."}, "notes": ["BoltzTraP2 interpolated the bands from 338 irreducible k-points. The sums over the Fermi surface are at 300 K, without spin–orbit coupling, averaged over magnetic domains. The plasma frequency is Drude's, unscreened. All electrons are taken to have one mean free path λ, which isn't calculated. Correlations that make electrons heavier are left out.", "These are the figures of the magnetic order that is given, and can change much with that order.", "The remaining notes are on the crystal's structure and ground state.", "r²SCAN puts the magnetic metals Cr, Fe and Co too low in energy beside many of their compounds, so one that has been made can seem unstable, most of all where that element is among its competing phases.", "r²SCAN can give a metal moments that are too large, or that the real one lacks, and can choose the wrong order."], "caution": "The crystal's structure or ground state is in some doubt; see the notes after the results.", "structure": {"cell": {"a": 5.8}, "sites": [["Mn", "4a", 0, 0, 0], ["Fe", "4c", 0.25, 0.25, 0.25], ["Rh", "4d", 0.75, 0.75, 0.75], ["Si", "4b", 0.5, 0.5, 0.5]], "relaxed_in": "r²SCAN", "starting_structure": "a calculated one from the Open Quantum Materials Database"}, "values": {"plasma_frequency_eV": 2.24, "rms_fermi_velocity_1e5_m_per_s": 2.55, "resistivity_times_mean_free_path_1e-16_ohm_m2": 27.2}, "ground_state": {"method": "r²SCAN", "program": "dft", "energy_above_hull_meV_per_atom": 120, "magnetic_order": "antiferromagnetic"}, "notes_on_the_results": {"notes": ["On their own k-mesh, these sums have 0.36 states per eV and atom at the Fermi level.", "The remaining notes are on the crystal's structure and ground state.", "In its magnetic order, a distortion strains the crystal by up to 0.8% and shifts atoms by up to 0.09 Å, which is averaged out in the structure that is given."]}, "run_times": {"this_property": ["r²SCAN single point with band energies, 5 runs (16 atoms, 1,024 k-points, spin-polarised): from 52 s (bands at 49 k-points) to 3.0 min (bands at 320 k-points) on 16 vCPUs (AMD EPYC), summing to 8.8 min.", "BoltzTraP2, band interpolation and Boltzmann transport, 3 runs (16 atoms, 20 bands): from 4 s (49 irreducible k-points) to 6 s (338 irreducible k-points) on 4 vCPUs (AMD EPYC), summing to 14 s.", "Together these used 2.4 vCPU-hours."]}}